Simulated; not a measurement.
{"formula": "Ag2GaAlO4", "space_group": "P-3m1", "property": "point defect", "of": {"defect": "Al on Ga's site"}, "method": {"name": "HSE06 supercell at one k-point, with the atoms held where r²SCAN left them after a search in PBEsol, and corrected for its size", "program": "VASP 6.6.1, with our DFT code for the band gap and the permittivities, and pydefect 0.10.1 for the correction", "known_error": "This sort of defect wasn't checked systematically, but donors' levels deeper than 0.1 eV were 0.3 eV from measured ones on average, and anion vacancies' 0.5 eV."}, "notes": ["Charges from +2 to −2 were calculated, in a supercell of 96 atoms whose images lie 10.2 Å apart. There, at one mean-value k-point, away from Γ, VASP relaxed 14 defect structures with PBEsol, and then, with r²SCAN, the best at each charge that the defect held. A relaxation stops, often at its first step in the second functional, once it is predicted to gain under 4 meV more in the first or 8 meV in the second, and that gain is counted. One that runs out of steps may have up to 50 meV left. The size correction (after Kumagai and Oba) uses a static permittivity of 8.2 to 11.4 by axis.", "VASP then ran HSE06 on one of the defect's structures and on the perfect cell, with the atoms held. Those are the states that were stable in r²SCAN or might become so, and the hybrid hasn't tested any other charge. The valence-band top is the perfect cell's highest level, moved by r²SCAN's step from its k-point to the true top, and the gap of 2.4 eV is HSE06's by our DFT code.", "An electron that might trap itself beside it wasn't sought. Only the nearest neighbours are listed, so longer bonds may be left out.", "The remaining notes are on the crystal's structure and ground state.", "r²SCAN puts Cu's and Ag's filled d levels too high, so such a compound's gap is typically 0.8 to 1.5 eV too narrow, and can close."], "caution": "Some of these results are doubtful; see the notes after them.", "structure": {"cell": {"a": 2.931, "c": 12.349}, "sites": [["Ag", "2d", "1/3", "2/3", 0.253], ["Ga", "1a", 0, 0, 0], ["Al", "1b", 0, 0, 0.5], ["O", "2d", "1/3", "2/3", 0.0827], ["O", "2d", "1/3", "2/3", 0.4238]], "relaxed_in": "r²SCAN", "starting_structure": "a calculated one from the Open Quantum Materials Database"}, "values": {"host_band_gap_eV": 2.42, "stable_charges": [0], "transition_levels": []}, "ground_state": {"method": "r²SCAN", "program": "our DFT code", "energy_above_hull_meV_per_atom": 8, "magnetic_order": "none"}, "notes_on_the_results": {"notes": ["The defect is neutral at every Fermi level, with no level found in the gap. No positive state was found to be stable in the gap. No negative state was found to be stable in the gap.", "Counting from the valence-band top, the study from r²SCAN's energies, in the same gap, has no level in the gap.", "At a charge of 0, it has 6 O at 1.91 Å, where Ga had 6 O at 1.98 Å.", "HSE06 often makes so wide a gap too narrow, by a few tenths of an eV or, in the widest, by over 2 eV, so levels may lie further from one edge or both than is given, and one just inside the true gap may be missed."]}, "run_times": {"this_property": ["Our DFT code, r²SCAN single point (8 atoms, 128 k-points): 5 s on 4 vCPUs (AMD EPYC).", "Our DFT code, HSE06 single point with band energies (8 atoms, 225 k-points, bands at 3 k-points): 62 s on 16 vCPUs (AMD EPYC).", "Our DFT code, r²SCAN single point with band energies (8 atoms, 225 k-points, bands at 4 k-points): 7 s on 4 vCPUs (AMD EPYC).", "Our DFT code, r²SCAN DFPT Γ-point phonons, permittivity and Born charges with their ground state (8 atoms, 225 k-points, further k-points of its own for the field's response): 18 s on 16 vCPUs (AMD EPYC).", "pydefect, finite-size charge corrections, 11 runs: 2 to 3 s each on 4 vCPUs, summing to 29 s.", "Its runs, timed or not, include those on the perfect crystal, and the semilocal search for the defect's structures."]}}